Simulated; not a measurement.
{"formula": "Sr2Ni3", "space_group": "Cmce", "property": "Bader charges", "method": {"name": "r²SCAN, with Bader's analysis of the density", "program": "our DFT code", "known_error": "In our tests on over 100 crystals, our DFT code's and VASP's mean charges of an element differed by 0.01 e in the median, and by about 0.3 e at most, in perchlorates, where our DFT code's match a calculation with all the electrons."}, "notes": ["A Bader charge is not an oxidation state: in a salt it's usually smaller, and in an alloy it also counts how the atoms share the space.", "Our own script averages the atoms' charges, and gives any maximum of the density on a bond between two like atoms of a non-metal or metalloid to those atoms.", "Electrons between the atoms, as in an electride, count as an atom's unless the density has a maximum there."], "structure": {"cell": {"a": 5.007, "b": 10.372, "c": 7.715}, "sites": [["Sr", "8f", 0, 0.1563, 0.4079], ["Ni", "4a", 0, 0, 0], ["Ni", "8e", 0.25, 0.42, 0.25]], "relaxed_in": "r²SCAN", "starting_structure": "a calculated one, made by putting other elements into a structure from the Materials Project or the Crystallography Open Database and relaxing it with the learned potential PET-OMat"}, "values": {"mean_charges_e": {"Sr": 1.2, "Ni": -0.8}, "mean_basin_volumes_Å3": {"Sr": 19.4, "Ni": 20.5}}, "ground_state": {"method": "r²SCAN", "program": "our DFT code", "energy_above_hull_meV_per_atom": 92, "magnetic_order": "none"}, "notes_on_the_results": {"notes": ["The remaining notes are on the crystal's structure and ground state.", "The crystal lies 92 meV per atom above another structure of this formula, one from OQMD in space group P-3m1."]}, "run_times": {"this_property": ["Our DFT code, r²SCAN single point with Bader charges (10 atoms, 480 k-points): 53 s on 4 vCPUs (AMD EPYC)."]}}